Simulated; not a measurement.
{"formula": "Mg2Au5Al", "space_group": "Pbam", "property": "plasma frequency and Fermi velocity", "method": {"name": "r²SCAN", "program": "The DFT code and BoltzTraP2 26.3.1", "known_error": "In our tests on 28 metals, its plasma frequencies missed the measured ones by 13% in the median and were mostly too high, most of all in the magnets Fe and FeSn, at 1.7 and 2.6 times the measured."}, "notes": ["BoltzTraP2 interpolated the bands from 2340 irreducible k-points. The sums over the Fermi surface are at 300 K, without spin–orbit coupling. The plasma frequency is Drude's, unscreened. All electrons are taken to have one mean free path λ, which isn't calculated. Correlations that make electrons heavier are left out."], "values": {"plasma_frequency_eV": 6.8, "rms_fermi_velocity_1e5_m_per_s": 11.0, "resistivity_times_mean_free_path_1e-16_ohm_m2": 12.1, "lowest_plasma_frequency_eV": 6.54, "highest_plasma_frequency_eV": 7.14, "resistivity_times_mean_free_path_along_best_axis_1e-16_ohm_m2": 11.3, "resistivity_times_mean_free_path_along_worst_axis_1e-16_ohm_m2": 13.1}, "structure": {"cell": {"a": 5.628, "b": 11.144, "c": 4.337}, "sites": [["Mg", "4g", 0.1759, 0.1424, 0], ["Au", "2b", 0, 0, 0.5], ["Au", "4g", 0.183, 0.3994, 0], ["Au", "4h", 0.0656, 0.7374, 0.5], ["Al", "2d", 0, 0.5, 0.5]], "relaxed_in": "r²SCAN", "starting_structure": "a calculated one from the Alexandria database"}, "ground_state": {"method": "r²SCAN", "program": "dft", "energy_above_hull_meV_per_atom": 6, "magnetic_order": "none"}, "notes_on_the_results": {"notes": ["The plasma frequency is 7.14 eV along c, 6.71 along a and 6.54 along b, with a root mean square of 6.80. On their own k-mesh, these sums have 0.25 states per eV and atom at the Fermi level.", "The resistivity times λ is 11.3 × 10⁻¹⁶ Ω m² along c, 12.2 along a and 13.1 along b, with a harmonic mean of 12.1."]}, "run_times": {"this_property": ["r²SCAN single point with band energies, 12 runs (16 atoms, 180 k-points): from 12 s (bands at 56 k-points) to 48 s (bands at 780 k-points) on 16 vCPUs (AMD EPYC), summing to 6.6 min.", "BoltzTraP2, band interpolation and Boltzmann transport, 5 runs (16 atoms, 8 bands): from 14 s (56 irreducible k-points) to 46 s (2,340 irreducible k-points) on 4 vCPUs (AMD EPYC), summing to 1.8 min.", "Together these used 1.9 vCPU-hours."]}}